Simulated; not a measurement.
{"formula": "K3Al2Sb3", "space_group": "Cmcm", "property": "spin–orbit splittings at the band edges", "method": {"name": "r²SCAN with spin–orbit coupling", "program": "dft", "known_error": "In our tests on 11 semiconductors with no atom heavier than tellurium, r²SCAN's split-off energies were typically 5% under the measured ones (in Carrier and Wei, arXiv:cond-mat/0403409), while its gaps are usually too narrow, and its spin splittings have had only one test against measurement (Sakano et al., arXiv:1205.3005)."}, "notes": ["The bands, and so the gap, were made self-consistent with spin–orbit coupling, with no atom moved.", "The crystal has an inversion, which with time reversal keeps every level twofold, so no band's spins are split.", "Coordinates of k are in the reciprocal axes of the conventional cell.", "The remaining notes are on the crystal's structure and ground state.", "Without spin–orbit coupling, a narrow gap in r²SCAN+rVV10 of a compound of Sb, Te, Hg or Tl can be too wide as well as too narrow."], "structure": {"cell": {"a": 20.839, "b": 7.763, "c": 6.705}, "sites": [["K", "4c", 0, 0.1378, 0.25], ["K", "8g", 0.1794, 0.8252, 0.25], ["Al", "8e", 0.4179, 0, 0], ["Sb", "4c", 0, 0.6894, 0.25], ["Sb", "8g", 0.1507, 0.3092, 0.25]], "relaxed_in": "r²SCAN+rVV10", "starting_structure": "a guess, made by putting other elements into another crystal's structure, and relaxing or resizing it with learned potentials"}, "values": {"r²SCAN_gap_without_the_coupling_eV": 0.83, "r²SCAN_gap_with_the_coupling_eV": 0.83, "valence_top_at": "zone-boundary point k = (1, 0, 0)", "conduction_bottom_at": "zone-boundary point k = (1, 0, 0)", "valence_spin_splitting_meV": 0, "valence_spin_splitting_coefficient_α_eV_Å": 0, "conduction_spin_splitting_meV": 0, "conduction_spin_splitting_coefficient_α_eV_Å": 0}, "ground_state": {"method": "r²SCAN+rVV10", "program": "dft", "energy_above_hull_meV_per_atom": 0, "magnetic_order": "none"}, "notes_on_the_results": {"notes": ["Without the coupling, neither edge is a threefold level that lies clear of the other bands, so no split-off energy is given.", "The remaining notes are on the crystal's structure and ground state.", "The crystal's relaxation began in space group P2_1/m with 16 atoms in the primitive cell, and ended within 0.03 Å of the higher symmetry of space group Cmcm."]}, "run_times": {"this_property": ["r²SCAN single point (16 atoms, 18 k-points): 10 s on 4 vCPUs (Intel Xeon).", "r²SCAN single point (16 atoms, 72 k-points): 14 s on 16 vCPUs (Intel Xeon).", "r²SCAN single point with band energies, 3 runs (16 atoms, 48 k-points): from 11 s (bands at 11 k-points) to 14 s (bands at 108 k-points) on 16 vCPUs, summing to 38 s.", "r²SCAN+SOC single point with band energies (16 atoms, 36 k-points, with a search for the band edges over many further k-points): 23 s on 16 vCPUs (Intel Xeon).", "Together these used 21 vCPU-minutes."]}}